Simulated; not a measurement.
{"formula": "Mg8ZnGa2", "space_group": "C2/m", "property": "plasma frequency and Fermi velocity", "method": {"name": "r²SCAN", "program": "The DFT code and BoltzTraP2 26.3.1", "known_error": "In our tests on 28 metals, its plasma frequencies missed the measured ones by 13% in the median and were mostly too high, most of all in the magnets Fe and FeSn, at 1.7 and 2.6 times the measured."}, "notes": ["BoltzTraP2 interpolated the bands from 6344 irreducible k-points. The sums over the Fermi surface are at 300 K, without spin–orbit coupling. The plasma frequency is Drude's, unscreened. All electrons are taken to have one mean free path λ, which isn't calculated. Correlations that make electrons heavier are left out."], "values": {"plasma_frequency_eV": 5.44, "rms_fermi_velocity_1e5_m_per_s": 8.32, "resistivity_times_mean_free_path_1e-16_ohm_m2": 14.6, "lowest_plasma_frequency_eV": 5.08, "highest_plasma_frequency_eV": 5.79, "resistivity_times_mean_free_path_along_best_axis_1e-16_ohm_m2": 13.4, "resistivity_times_mean_free_path_along_worst_axis_1e-16_ohm_m2": 16.4}, "structure": {"cell": {"a": 15.764, "b": 4.564, "c": 6.719, "beta": 113.09}, "sites": [["Mg", "4i", 0.0958, 0, 0.4467], ["Mg", "4i", 0.1659, 0, 0.9365], ["Mg", "4i", 0.3101, 0, 0.7235], ["Mg", "4i", 0.4761, 0, 0.2172], ["Zn", "2a", 0, 0, 0], ["Ga", "4i", 0.3207, 0, 0.321]], "relaxed_in": "r²SCAN", "starting_structure": "a calculated one from the Alexandria database"}, "ground_state": {"method": "r²SCAN", "program": "dft", "energy_above_hull_meV_per_atom": 33, "magnetic_order": "none"}, "notes_on_the_results": {"notes": ["The plasma frequency is 5.79 eV at 10° from a, 5.44 at 10° from the normal to the ab plane and 5.08 along b, with a root mean square of 5.44. On their own k-mesh, these sums have 0.33 states per eV and atom at the Fermi level.", "The resistivity times λ is 13.4 × 10⁻¹⁶ Ω m² at 2° from a, 14.5 at 2° from the normal to the ab plane and 16.4 along b, with a harmonic mean of 14.6."]}, "run_times": {"this_property": ["r²SCAN single point with band energies, 11 runs (11 atoms, 192 k-points): from 10 s (bands at 94 k-points) to 45 s (bands at 2,114 k-points) on 16 vCPUs (AMD EPYC), summing to 4.3 min.", "BoltzTraP2, band interpolation and Boltzmann transport, 4 runs (11 atoms, 9 bands): from 12 s (257 irreducible k-points) to 26 s (2,071 irreducible k-points) on 4 vCPUs, summing to 72 s.", "BoltzTraP2, band interpolation and Boltzmann transport (11 atoms, 9 bands, 6,344 irreducible k-points): 2.2 min on 32 vCPUs (AMD EPYC).", "Together these used 2.4 vCPU-hours."]}}